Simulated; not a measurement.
{"material": "PtSn₂ on SiGe(001)", "family": "metallic compounds on silicon and germanium", "design": {"semiconductor": "SiGe", "face": "(001)", "contact": "PtSn2"}, "name": "PtSn₂ on SiGe(001)", "semiconductor": "SiGe", "semiconductor_face": "(001)", "contact": "PtSn2", "contact_structure": "relaxed from COD 1539835", "contact_space_group": "Fm-3m", "spin": "none, so any magnetic order is left out", "terminating_element": null, "segregated_element": null, "method": "Periodic cells of alternating semiconductor and contact, each with two interfaces and its own orientation of the contact, which takes the strain. The learned potential PET-MAD chose each cell's endings and arrangement. Our DFT code then relaxed all but the semiconductor's middle in r²SCAN (PAW, 480 eV). A barrier joins r²SCAN's Fermi level to the bulk's HSE06 band edges through the electrostatic potential in that middle, with spin–orbit coupling in the valence edge. It and the interface energy are means of the cell's two interfaces. The interface energy is against the bulk semiconductor and the strained contact, whose strain energy is the learned potential's, at the chemical potentials given, which are in the middle of any range that is left free, and against the pure element for any added atoms. That with no reservoir has each cell at the potentials that favour it least, of those that the two crystals allow. A relaxation has settled once its forces are under 0.12 eV/Å and the next step promises under 0.03 eV, or once they are under 0.35 eV/Å and two steps have gained under 0.03 eV.", "check_against_measurements": {"summary": "This method failed its comparison with measurements on such contacts. Against published barriers of 12 compound contacts on Si and Ge, half of them sputtered nitrides and most with one reading, it was 0.30 eV off (root mean square). The difference between two contacts was 0.36 eV off, which is worse than the 0.26 eV of predicting none, and had the right sign in only 7 of 18 pairs that differ by 0.2 eV or more. Three of the nitrides, including the worst miss, had an amorphous layer at the interface, which the calculation lacks, but it fails without them too. SiGe and interface energies are unchecked. So these values are this method's, and aren't known to be a real contact's.", "properties": {}}, "notes": ["every interface is clean and at 0 K; the search lets the outer 3 to 4 Å of each crystal mix, which for a reactive metal can take up most or all of the contact, as that may be only 11 Å thick", "the search is short and can miss the lowest arrangement, and the barriers have no image lowering or band bending", "the k-mesh is shifted to leave out the zone's centre, so states at a band's very edge aren't sampled; a negative barrier means that the Fermi level lies in the band, and its size is rough", "VASP supplied the band edges' small steps from the k-mesh to the true extrema, and the spin–orbit shift", "SiGe is an ordered crystal, which stands for the alloy with equal parts"], "caution": "Some of these results are doubtful; see the notes after them.", "electron_barrier_eV": 0.82, "hole_barrier_eV": 0.22, "hse06_band_gap_eV": 1.03, "interface_energy_J_per_m2": 0.6, "interface_energy_with_no_reservoir_J_per_m2": 0.81, "values_are": "means over the cells", "cells_without_a_result": 0, "barrier_standard_error_eV": 0.08, "barrier_standard_error_is": "from the 0.14 eV by which such a contact's cells usually scatter", "chemical_potentials_against_the_elements_eV": {"Si": 0.01, "Ge": 0.01, "Pt": -0.79, "Sn": -0.39}, "cells": [{"contact_face": "(111)", "contact_strains_percent": [2.7, -1.2], "area_angstrom2": 92.2, "formula": "Ge58Pt20Si55Sn33", "electron_barrier_eV": 0.8, "hole_barrier_eV": 0.23, "interface_energy_J_per_m2": 0.56, "k_mesh": [4, 2, 1], "largest_force_eV_per_angstrom": 0.024, "relaxation_settled": true, "thickest_mixed_layer_angstrom": 0.8, "contact_atoms": 53, "contact_atoms_over_3.6_angstrom_from_the_semiconductors": 32, "structure_from_the_learned_potential": {"lattice_angstrom": [[-7.841, 0.0, 0.0], [-3.921, -11.762, 0.0], [-0.808, -2.385, 39.252]], "species": ["Sn", "Sn", "Sn", "Sn", "Sn", "Pt", "Pt", "Pt", "Pt", "Pt", "Si", "Sn", "Sn", "Sn", "Ge", "Ge", "Ge", "Ge", "Ge", "Ge", "Si", "Si", "Si", "Si", "Si", "Si", "Ge", "Ge", "Ge", "Ge", "Ge", "Ge", "Si", "Si", "Si", "Si", "Si", "Si", "Ge", "Ge", "Ge", "Ge", "Ge", "Ge", "Si", "Si", "Si", "Si", "Si", "Si", "Ge", "Ge", "Ge", "Ge", "Ge", "Ge", "Si", "Si", "Si", "Si", "Si", "Si", "Ge", "Ge", "Ge", "Ge", "Ge", "Ge", "Si", "Si", "Si", "Si", "Si", "Si", "Ge", "Ge", "Ge", "Ge", "Ge", "Ge", "Si", "Si", "Si", "Si", "Si", "Si", "Ge", "Ge", "Ge", "Ge", "Ge", "Ge", "Si", "Si", "Si", "Si", "Si", "Si", "Ge", "Ge", "Ge", "Ge", "Ge", "Ge", "Si", "Si", "Si", "Si", "Si", "Si", "Ge", "Ge", "Ge", "Ge", "Ge", "Ge", "Si", "Si", "Si", "Si", "Si", "Si", "Ge", "Ge", "Ge", "Ge", "Pt", "Pt", "Pt", "Pt", "Pt", "Sn", "Sn", "Sn", "Sn", "Sn", "Sn", "Sn", "Sn", "Sn", "Sn", "Pt", "Pt", "Pt", "Pt", "Pt", "Sn", "Sn", "Sn", "Sn", "Sn", "Sn", "Sn", "Sn", "Sn", "Sn", "Pt", "Pt", "Pt", "Pt", "Pt", "Sn", "Sn", "Sn", "Sn", "Sn"], "cartesian_positions_angstrom": [[-11.756, -11.711, -16.577], [-3.573, -1.918, -16.564], [-3.808, -6.673, -16.435], [-7.639, -8.798, -16.423], [-7.886, -4.067, -16.535], [-6.204, -2.072, -15.99], [-6.452, -11.366, -15.641], [-10.297, -8.976, -15.542], [-2.721, -4.251, -15.593], [-6.385, -6.303, -15.501], [-5.187, -4.173, -15.181], [-9.113, -11.358, -15.093], [-4.984, -9.384, -14.69], [-8.993, -6.195, -14.615], [-2.072, -0.602, -13.326], [-2.097, -3.262, -13.325], [-5.911, -7.415, -13.246], [-9.844, -8.201, -13.174], [-5.844, -3.247, -13.031], [-5.86, -0.715, -12.853], [-7.934, -3.824, -11.963], [-0.119, -0.086, -11.894], [-7.829, -7.941, -11.868], [-3.947, -7.7, -11.85], [-3.872, -3.757, -11.743], [-3.843, -0.144, -11.706], [-7.874, -5.862, -10.564], [-3.966, -9.786, -10.544], [-7.791, -9.858, -10.431], [-3.882, -5.785, -10.43], [-7.909, -1.976, -10.379], [-3.877, -1.964, -10.198], [-9.825, -9.809, -9.116], [-5.908, -5.851, -9.112], [-9.766, -5.853, -9.05], [-5.85, -9.814, -9.033], [-5.93, -1.956, -8.994], [-1.924, -1.971, -8.888], [-9.798, -7.849, -7.69], [-5.88, -7.817, -7.685], [-9.821, -11.736, -7.646], [-5.902, -3.934, -7.64], [-5.863, -11.737, -7.585], [-1.941, -3.953, -7.577], [-7.841, -7.842, -6.271], [-7.828, -3.932, -6.216], [-3.919, -7.834, -6.273], [-3.935, -3.931, -6.242], [-3.934, 0.011, -6.245], [0.013, 0.014, -6.221], [-7.841, -5.881, -4.852], [-7.841, -1.96, -4.852], [-3.921, -5.881, -4.852], [-3.921, -1.96, -4.852], [-7.841, -9.802, -4.852], [-3.921, -9.802, -4.852], [-5.881, -9.802, -3.465], [-5.881, -5.881, -3.465], [-9.802, -9.802, -3.465], [-1.96, -5.881, -3.465], [-1.96, -1.96, -3.465], [-5.881, -1.96, -3.465], [-5.881, -7.841, -2.079], [-5.881, -3.921, -2.079], [-9.802, -7.841, -2.079], [-1.96, -3.921, -2.079], [-5.881, -11.762, -2.079], [-9.802, -11.762, -2.079], [-3.921, -11.762, -0.693], [-3.921, -7.841, -0.693], [-7.841, -11.762, -0.693], [-7.841, -7.841, -0.693], [-7.841, -3.921, -0.693], [-3.921, -3.921, -0.693], [-3.921, -9.802, 0.693], [-3.921, -5.881, 0.693], [-7.841, -9.802, 0.693], [-7.841, -5.881, 0.693], [-7.841, -1.96, 0.693], [-3.921, -1.96, 0.693], [-5.881, -1.96, 2.079], [-9.802, -9.802, 2.079], [-1.96, -1.96, 2.079], [-5.881, -9.802, 2.079], [-5.881, -5.881, 2.079], [-1.96, -5.881, 2.079], [-9.802, -11.762, 3.465], [-9.802, -7.841, 3.465], [-5.881, -11.762, 3.465], [-5.881, -7.841, 3.465], [-5.881, -3.921, 3.465], [-1.96, -3.921, 3.465], [-3.921, -3.921, 4.852], [-7.841, -11.762, 4.852], [-7.841, -3.921, 4.852], [-3.921, -11.762, 4.852], [-3.921, -7.841, 4.852], [-7.841, -7.841, 4.852], [-3.871, -1.962, 6.187], [-7.821, -9.816, 6.294], [-7.868, -1.962, 6.153], [-3.947, -9.818, 6.274], [-3.9, -5.868, 6.294], [-7.868, -5.867, 6.274], [-5.89, -1.964, 7.42], [-1.92, -1.964, 7.594], [-9.82, -9.891, 7.656], [-5.899, -5.796, 7.655], [-5.869, -9.784, 7.769], [-9.79, -5.905, 7.769], [-5.933, -0.175, 8.937], [-5.932, -3.754, 8.936], [-5.905, -7.696, 9.077], [-9.827, -7.994, 9.079], [-1.868, -0.082, 9.105], [-1.868, -3.848, 9.106], [-3.918, -0.756, 10.188], [-3.918, -3.174, 10.193], [-7.747, -0.703, 10.466], [-7.745, -3.23, 10.466], [-7.851, -8.02, 10.485], [-3.931, -7.67, 10.488], [-4.829, -9.506, 11.729], [-8.744, -6.186, 11.734], [-8.685, -11.288, 12.081], [-4.762, -4.4, 12.093], [-7.253, -9.22, 12.48], [-3.328, -6.468, 12.482], [-3.69, -1.956, 12.509], [-11.223, -11.346, 12.556], [-7.303, -4.337, 12.56], [-9.984, -8.866, 13.388], [-6.064, -6.826, 13.379], [-6.005, -11.664, 13.424], [-2.088, -4.014, 13.414], [-6.276, -1.96, 13.443], [-3.387, -6.582, 15.277], [-7.304, -9.11, 15.28], [-3.517, -1.952, 15.345], [-11.22, -11.321, 15.35], [-7.308, -4.365, 15.347], [-9.936, -8.974, 16.219], [-6.015, -6.728, 16.199], [-2.114, -4.261, 16.202], [-6.077, -1.947, 16.261], [-6.033, -11.415, 16.231], [-4.755, -4.327, 17.139], [-0.838, -1.954, 17.15], [-8.658, -11.33, 17.195], [-4.721, -9.044, 17.148], [-8.66, -6.668, 17.121], [-9.92, -9.021, 19.039], [-5.979, -6.726, 18.975], [-2.072, -4.304, 18.984], [-5.98, -1.898, 19.025], [-5.978, -11.352, 19.046], [-8.606, -11.291, 20.01], [-4.695, -9.061, 19.988], [-8.645, -6.659, 19.916], [-4.648, -4.306, 19.905], [-0.778, -1.968, 19.94], [-3.446, -6.705, 20.839], [-7.257, -4.345, 20.61], [-3.423, -1.891, 20.832], [-11.237, -11.436, 20.959], [-7.315, -8.906, 20.941]]}, "structure_relaxed_in_r2scan": {"lattice_angstrom": [[-7.841, 0.0, 0.0], [-3.921, -11.762, 0.0], [-0.9, -2.386, 39.26]], "species": ["Sn", "Sn", "Sn", "Sn", "Sn", "Pt", "Pt", "Pt", "Pt", "Pt", "Si", "Sn", "Sn", "Sn", "Ge", "Ge", "Ge", "Ge", "Ge", "Ge", "Si", "Si", "Si", "Si", "Si", "Si", "Ge", "Ge", "Ge", "Ge", "Ge", "Ge", "Si", "Si", "Si", "Si", "Si", "Si", "Ge", "Ge", "Ge", "Ge", "Ge", "Ge", "Si", "Si", "Si", "Si", "Si", "Si", "Ge", "Ge", "Ge", "Ge", "Ge", "Ge", "Si", "Si", "Si", "Si", "Si", "Si", "Ge", "Ge", "Ge", "Ge", "Ge", "Ge", "Si", "Si", "Si", "Si", "Si", "Si", "Ge", "Ge", "Ge", "Ge", "Ge", "Ge", "Si", "Si", "Si", "Si", "Si", "Si", "Ge", "Ge", "Ge", "Ge", "Ge", "Ge", "Si", "Si", "Si", "Si", "Si", "Si", "Ge", "Ge", "Ge", "Ge", "Ge", "Ge", "Si", "Si", "Si", "Si", "Si", "Si", "Ge", "Ge", "Ge", "Ge", "Ge", "Ge", "Si", "Si", "Si", "Si", "Si", "Si", "Ge", "Ge", "Ge", "Ge", "Pt", "Pt", "Pt", "Pt", "Pt", "Sn", "Sn", "Sn", "Sn", "Sn", "Sn", "Sn", "Sn", "Sn", "Sn", "Pt", "Pt", "Pt", "Pt", "Pt", "Sn", "Sn", "Sn", "Sn", "Sn", "Sn", "Sn", "Sn", "Sn", "Sn", "Pt", "Pt", "Pt", "Pt", "Pt", "Sn", "Sn", "Sn", "Sn", "Sn"], "cartesian_positions_angstrom": [[-11.7, -11.633, -16.544], [-3.558, -1.902, -16.56], [-3.76, -6.698, -16.37], [-7.662, -8.769, -16.384], [-7.85, -4.088, -16.561], [-6.196, -2.079, -15.921], [-6.461, -11.339, -15.658], [-10.34, -9.037, -15.566], [-2.754, -4.251, -15.61], [-6.376, -6.288, -15.485], [-5.184, -4.172, -15.156], [-9.098, -11.359, -15.031], [-4.994, -9.413, -14.614], [-8.905, -5.945, -14.398], [-2.057, -0.598, -13.332], [-2.102, -3.241, -13.321], [-5.92, -7.401, -13.214], [-9.846, -8.114, -13.241], [-5.832, -3.262, -12.995], [-5.848, -0.721, -12.794], [-7.941, -3.848, -11.948], [-0.13, -0.081, -11.874], [-7.855, -7.955, -11.856], [-3.938, -7.706, -11.84], [-3.856, -3.782, -11.717], [-3.816, -0.151, -11.676], [-7.884, -5.882, -10.543], [-3.967, -9.785, -10.534], [-7.795, -9.865, -10.422], [-3.879, -5.802, -10.413], [-7.902, -1.981, -10.37], [-3.864, -1.981, -10.185], [-9.825, -9.816, -9.107], [-5.908, -5.858, -9.102], [-9.77, -5.855, -9.032], [-5.852, -9.814, -9.029], [-5.919, -1.965, -8.984], [-1.914, -1.98, -8.874], [-9.802, -7.854, -7.683], [-5.884, -7.821, -7.677], [-9.825, -11.741, -7.644], [-5.901, -3.941, -7.636], [-5.859, -11.737, -7.588], [-1.935, -3.958, -7.567], [-7.843, -7.844, -6.266], [-7.824, -3.932, -6.21], [-3.921, -7.836, -6.268], [-3.931, -3.932, -6.24], [-3.931, 0.008, -6.247], [0.012, 0.012, -6.219], [-7.841, -5.881, -4.852], [-7.841, -1.96, -4.852], [-3.921, -5.881, -4.852], [-3.921, -1.96, -4.852], [-7.841, -9.802, -4.852], [-3.921, -9.802, -4.852], [-5.881, -9.802, -3.465], [-5.881, -5.881, -3.465], [-9.802, -9.802, -3.465], [-1.96, -5.881, -3.465], [-1.96, -1.96, -3.465], [-5.881, -1.96, -3.465], [-5.881, -7.841, -2.079], [-5.881, -3.921, -2.079], [-9.802, -7.841, -2.079], [-1.96, -3.921, -2.079], [-5.881, -11.762, -2.079], [-9.802, -11.762, -2.079], [-3.921, -11.762, -0.693], [-3.921, -7.841, -0.693], [-7.841, -11.762, -0.693], [-7.841, -7.841, -0.693], [-7.841, -3.921, -0.693], [-3.921, -3.921, -0.693], [-3.921, -9.802, 0.693], [-3.921, -5.881, 0.693], [-7.841, -9.802, 0.693], [-7.841, -5.881, 0.693], [-7.841, -1.96, 0.693], [-3.921, -1.96, 0.693], [-5.881, -1.96, 2.079], [-9.802, -9.802, 2.079], [-1.96, -1.96, 2.079], [-5.881, -9.802, 2.079], [-5.881, -5.881, 2.079], [-1.96, -5.881, 2.079], [-9.802, -11.762, 3.465], [-9.802, -7.841, 3.465], [-5.881, -11.762, 3.465], [-5.881, -7.841, 3.465], [-5.881, -3.921, 3.465], [-1.96, -3.921, 3.465], [-3.921, -3.921, 4.852], [-7.841, -11.762, 4.852], [-7.841, -3.921, 4.852], [-3.921, -11.762, 4.852], [-3.921, -7.841, 4.852], [-7.841, -7.841, 4.852], [-3.878, -1.96, 6.191], [-7.816, -9.815, 6.292], [-7.888, -1.96, 6.151], [-3.94, -9.816, 6.267], [-3.896, -5.868, 6.292], [-7.864, -5.868, 6.265], [-5.909, -1.96, 7.404], [-1.932, -1.96, 7.598], [-9.817, -9.882, 7.647], [-5.899, -5.802, 7.642], [-5.856, -9.772, 7.753], [-9.778, -5.907, 7.754], [-5.946, -0.166, 8.92], [-5.946, -3.758, 8.913], [-5.877, -7.693, 9.079], [-9.804, -7.986, 9.08], [-1.85, -0.064, 9.113], [-1.847, -3.855, 9.112], [-3.922, -0.757, 10.149], [-3.926, -3.181, 10.146], [-7.743, -0.703, 10.48], [-7.738, -3.222, 10.48], [-7.824, -8.036, 10.484], [-3.906, -7.663, 10.499], [-4.816, -9.538, 11.692], [-8.712, -6.181, 11.726], [-8.667, -11.23, 11.988], [-4.733, -4.465, 11.994], [-7.228, -9.214, 12.51], [-3.297, -6.482, 12.521], [-3.647, -1.947, 12.474], [-11.176, -11.333, 12.572], [-7.244, -4.362, 12.569], [-9.951, -8.862, 13.407], [-6.029, -6.84, 13.421], [-5.993, -11.63, 13.435], [-2.074, -4.041, 13.405], [-6.224, -1.959, 13.423], [-3.366, -6.598, 15.287], [-7.299, -9.108, 15.277], [-3.51, -1.964, 15.299], [-11.2, -11.33, 15.336], [-7.287, -4.363, 15.328], [-9.94, -8.992, 16.229], [-6.004, -6.716, 16.233], [-2.107, -4.272, 16.202], [-6.078, -1.947, 16.267], [-6.033, -11.416, 16.228], [-4.761, -4.327, 17.156], [-0.852, -1.947, 17.175], [-8.659, -11.337, 17.208], [-4.725, -9.031, 17.177], [-8.668, -6.668, 17.148], [-9.928, -9.018, 19.044], [-5.998, -6.713, 19.004], [-2.081, -4.302, 18.988], [-5.997, -1.891, 19.025], [-5.996, -11.349, 19.037], [-8.646, -11.279, 20.031], [-4.714, -9.057, 20.026], [-8.659, -6.65, 19.931], [-4.671, -4.284, 19.917], [-0.796, -1.948, 19.973], [-3.494, -6.693, 20.875], [-7.271, -4.321, 20.698], [-3.463, -1.865, 20.868], [-11.279, -11.406, 20.982], [-7.334, -8.914, 21.009]]}}, {"contact_face": "(110)", "contact_strains_percent": [4.8, -1.2], "area_angstrom2": 92.2, "formula": "Ge55Pt18Si54Sn35", "electron_barrier_eV": 0.75, "hole_barrier_eV": 0.29, "interface_energy_J_per_m2": 0.63, "k_mesh": [4, 2, 1], "largest_force_eV_per_angstrom": 0.045, "relaxation_settled": true, "thickest_mixed_layer_angstrom": 0.7, "contact_atoms": 53, "contact_atoms_over_3.6_angstrom_from_the_semiconductors": 33, "structure_from_the_learned_potential": {"lattice_angstrom": [[7.841, 0.0, 0.0], [0.0, 11.762, 0.0], [-2.76, 5.75, 38.993]], "species": ["Sn", "Sn", "Sn", "Sn", "Sn", "Sn", "Pt", "Pt", "Pt", "Sn", "Sn", "Pt", "Pt", "Pt", "Sn", "Sn", "Sn", "Sn", "Si", "Si", "Si", "Si", "Si", "Si", "Ge", "Ge", "Ge", "Ge", "Ge", "Ge", "Si", "Si", "Si", "Si", "Si", "Si", "Ge", "Ge", "Ge", "Ge", "Ge", "Ge", "Si", "Si", "Si", "Si", "Si", "Si", "Ge", "Ge", "Ge", "Ge", "Ge", "Ge", "Si", "Si", "Si", "Si", "Si", "Si", "Ge", "Ge", "Ge", "Ge", "Ge", "Ge", "Si", "Si", "Si", "Si", "Si", "Si", "Ge", "Ge", "Ge", "Ge", "Ge", "Ge", "Si", "Si", "Si", "Si", "Si", "Si", "Ge", "Ge", "Ge", "Ge", "Ge", "Ge", "Si", "Si", "Si", "Si", "Si", "Si", "Ge", "Ge", "Ge", "Ge", "Ge", "Ge", "Si", "Si", "Si", "Si", "Si", "Si", "Ge", "Ge", "Ge", "Ge", "Ge", "Ge", "Si", "Si", "Si", "Si", "Si", "Si", "Ge", "Ge", "Ge", "Ge", "Ge", "Ge", "Sn", "Sn", "Pt", "Sn", "Pt", "Pt", "Sn", "Sn", "Ge", "Pt", "Sn", "Pt", "Pt", "Sn", "Sn", "Sn", "Sn", "Sn", "Pt", "Pt", "Pt", "Sn", "Sn", "Sn", "Sn", "Sn", "Sn", "Pt", "Pt", "Pt", "Sn", "Sn", "Sn", "Sn", "Sn", "Sn"], "cartesian_positions_angstrom": [[4.526, 6.912, -16.143], [7.239, 8.772, -16.145], [4.573, 1.061, -16.143], [7.187, 2.878, -16.149], [1.945, 4.898, -16.139], [1.976, 10.791, -16.135], [4.557, 3.919, -16.154], [7.207, 0.019, -16.141], [1.965, 7.85, -16.142], [5.872, 5.058, -14.049], [5.892, 10.634, -14.046], [0.548, 3.942, -13.888], [3.373, 11.75, -13.884], [5.889, 7.846, -13.846], [0.699, 1.007, -13.82], [3.224, 2.93, -13.825], [3.11, 8.928, -13.768], [0.822, 6.762, -13.765], [7.275, 3.84, -11.756], [4.491, 0.091, -11.754], [7.127, 7.831, -11.718], [4.633, 7.865, -11.719], [7.014, 0.044, -11.733], [4.753, 3.89, -11.736], [4.006, 5.859, -10.505], [7.759, 9.837, -10.505], [7.667, 5.839, -10.422], [4.097, 9.857, -10.419], [7.711, 1.94, -10.348], [4.053, 1.996, -10.352], [1.938, 5.878, -9.21], [1.985, 9.813, -9.211], [1.961, 1.963, -9.139], [5.828, 5.879, -8.916], [5.938, 9.816, -8.915], [5.881, 1.967, -8.834], [1.962, 7.846, -7.757], [1.979, 11.75, -7.724], [1.944, 3.938, -7.725], [5.882, 7.846, -7.567], [5.859, 3.943, -7.524], [5.902, 11.75, -7.523], [3.896, -0.007, -6.24], [3.864, 3.924, -6.236], [3.884, 7.846, -6.259], [0.056, -0.001, -6.236], [0.025, 3.93, -6.241], [0.038, 7.838, -6.259], [3.921, 1.96, -4.852], [3.921, 5.881, -4.852], [3.921, 9.802, -4.852], [0.0, 1.96, -4.852], [0.0, 5.881, -4.852], [0.0, 9.802, -4.852], [5.881, 9.802, -3.465], [5.881, 1.96, -3.465], [5.881, 5.881, -3.465], [1.96, 9.802, -3.465], [1.96, 1.96, -3.465], [1.96, 5.881, -3.465], [5.881, 0.0, -2.079], [5.881, 3.921, -2.079], [5.881, 7.841, -2.079], [1.96, 0.0, -2.079], [1.96, 3.921, -2.079], [1.96, 7.841, -2.079], [0.0, 7.841, -0.693], [0.0, 0.0, -0.693], [0.0, 3.921, -0.693], [3.921, 7.841, -0.693], [3.921, 0.0, -0.693], [3.921, 3.921, -0.693], [0.0, 9.802, 0.693], [0.0, 1.96, 0.693], [0.0, 5.881, 0.693], [3.921, 9.802, 0.693], [3.921, 1.96, 0.693], [3.921, 5.881, 0.693], [1.96, 5.881, 2.079], [1.96, 9.802, 2.079], [1.96, 1.96, 2.079], [5.881, 5.881, 2.079], [5.881, 9.802, 2.079], [5.881, 1.96, 2.079], [1.96, 7.841, 3.465], [1.96, 0.0, 3.465], [1.96, 3.921, 3.465], [5.881, 7.841, 3.465], [5.881, 0.0, 3.465], [5.881, 3.921, 3.465], [3.921, 3.921, 4.852], [3.921, 7.841, 4.852], [3.921, 0.0, 4.852], [7.841, 3.921, 4.852], [7.841, 7.841, 4.852], [7.841, 0.0, 4.852], [3.932, 5.891, 6.246], [3.952, 9.795, 6.247], [3.957, 1.952, 6.238], [7.811, 5.888, 6.248], [7.813, 9.803, 6.253], [7.82, 1.949, 6.238], [1.969, 1.918, 7.555], [1.966, 9.792, 7.575], [1.949, 5.939, 7.59], [5.89, 1.939, 7.698], [5.866, 5.878, 7.695], [5.877, 9.796, 7.72], [1.944, 3.916, 8.825], [2.001, 11.723, 8.947], [1.951, 7.893, 9.011], [5.855, 3.905, 9.111], [5.882, 7.821, 9.146], [5.899, 11.76, 9.159], [0.107, 3.922, 10.337], [3.759, 3.863, 10.35], [0.139, 11.691, 10.431], [3.855, 7.874, 10.48], [3.848, 0.024, 10.498], [0.054, 7.858, 10.519], [0.689, 5.838, 11.687], [0.414, 1.963, 11.685], [3.436, 5.815, 11.694], [3.095, 1.973, 11.726], [3.773, 9.836, 11.955], [0.291, 9.791, 11.972], [6.122, 10.829, 13.422], [6.997, 4.765, 13.811], [2.047, 9.623, 13.761], [4.473, 2.852, 13.894], [7.05, 1.777, 13.882], [4.401, 5.8, 13.99], [1.858, 6.874, 14.044], [1.685, 0.602, 14.037], [4.466, 8.428, 14.106], [5.716, 9.671, 15.997], [0.474, 8.878, 15.968], [3.123, 1.801, 16.111], [0.532, 5.704, 16.117], [0.507, 2.858, 16.09], [5.753, 0.821, 16.101], [3.177, 10.634, 16.11], [3.143, 4.691, 16.161], [5.811, 6.731, 16.17], [7.053, 1.841, 18.372], [1.807, 9.674, 18.322], [4.434, 5.747, 18.392], [7.044, 4.718, 18.374], [1.807, 0.807, 18.354], [4.43, 8.642, 18.327], [4.436, 2.826, 18.377], [7.031, 10.687, 18.318], [1.807, 6.809, 18.308], [3.126, 1.826, 20.61], [5.723, 9.661, 20.571], [0.527, 5.783, 20.583], [3.122, 4.74, 20.623], [5.744, 0.785, 20.601], [0.497, 8.667, 20.576], [0.518, 2.872, 20.607], [3.112, 10.691, 20.602], [5.754, 6.768, 20.605]]}, "structure_relaxed_in_r2scan": {"lattice_angstrom": [[7.841, 0.0, 0.0], [0.0, 11.762, 0.0], [-2.751, 5.735, 38.971]], "species": ["Sn", "Sn", "Sn", "Sn", "Sn", "Sn", "Pt", "Pt", "Pt", "Sn", "Sn", "Pt", "Pt", "Pt", "Sn", "Sn", "Sn", "Sn", "Si", "Si", "Si", "Si", "Si", "Si", "Ge", "Ge", "Ge", "Ge", "Ge", "Ge", "Si", "Si", "Si", "Si", "Si", "Si", "Ge", "Ge", "Ge", "Ge", "Ge", "Ge", "Si", "Si", "Si", "Si", "Si", "Si", "Ge", "Ge", "Ge", "Ge", "Ge", "Ge", "Si", "Si", "Si", "Si", "Si", "Si", "Ge", "Ge", "Ge", "Ge", "Ge", "Ge", "Si", "Si", "Si", "Si", "Si", "Si", "Ge", "Ge", "Ge", "Ge", "Ge", "Ge", "Si", "Si", "Si", "Si", "Si", "Si", "Ge", "Ge", "Ge", "Ge", "Ge", "Ge", "Si", "Si", "Si", "Si", "Si", "Si", "Ge", "Ge", "Ge", "Ge", "Ge", "Ge", "Si", "Si", "Si", "Si", "Si", "Si", "Ge", "Ge", "Ge", "Ge", "Ge", "Ge", "Si", "Si", "Si", "Si", "Si", "Si", "Ge", "Ge", "Ge", "Ge", "Ge", "Ge", "Sn", "Sn", "Pt", "Sn", "Pt", "Pt", "Sn", "Sn", "Ge", "Pt", "Sn", "Pt", "Pt", "Sn", "Sn", "Sn", "Sn", "Sn", "Pt", "Pt", "Pt", "Sn", "Sn", "Sn", "Sn", "Sn", "Sn", "Pt", "Pt", "Pt", "Sn", "Sn", "Sn", "Sn", "Sn", "Sn"], "cartesian_positions_angstrom": [[4.515, 6.914, -16.15], [7.243, 8.779, -16.148], [4.561, 1.085, -16.139], [7.191, 2.85, -16.141], [1.95, 4.898, -16.138], [1.964, 10.795, -16.128], [4.561, 3.897, -16.187], [7.186, 0.028, -16.172], [1.963, 7.862, -16.151], [5.851, 5.069, -14.071], [5.911, 10.62, -14.061], [0.533, 3.941, -13.934], [3.386, 11.75, -13.922], [5.89, 7.843, -13.839], [0.695, 1.001, -13.81], [3.21, 2.916, -13.801], [3.092, 8.951, -13.732], [0.838, 6.743, -13.747], [7.289, 3.849, -11.768], [4.485, 0.082, -11.762], [7.114, 7.823, -11.694], [4.649, 7.865, -11.695], [7.007, 0.037, -11.715], [4.759, 3.886, -11.728], [3.996, 5.852, -10.506], [7.771, 9.832, -10.5], [7.681, 5.833, -10.415], [4.088, 9.857, -10.415], [7.711, 1.948, -10.346], [4.057, 1.98, -10.344], [1.94, 5.875, -9.185], [1.987, 9.81, -9.183], [1.963, 1.963, -9.118], [5.824, 5.873, -8.923], [5.942, 9.813, -8.92], [5.883, 1.964, -8.827], [1.961, 7.842, -7.748], [1.978, 11.75, -7.713], [1.945, 3.936, -7.714], [5.882, 7.842, -7.58], [5.862, 3.945, -7.527], [5.904, 11.742, -7.527], [3.901, -0.007, -6.237], [3.871, 3.923, -6.233], [3.891, 7.846, -6.258], [0.052, -0.001, -6.232], [0.022, 3.929, -6.236], [0.031, 7.837, -6.258], [3.921, 1.96, -4.852], [3.921, 5.881, -4.852], [3.921, 9.802, -4.852], [0.0, 1.96, -4.852], [0.0, 5.881, -4.852], [0.0, 9.802, -4.852], [5.881, 9.802, -3.465], [5.881, 1.96, -3.465], [5.881, 5.881, -3.465], [1.96, 9.802, -3.465], [1.96, 1.96, -3.465], [1.96, 5.881, -3.465], [5.881, 0.0, -2.079], [5.881, 3.921, -2.079], [5.881, 7.841, -2.079], [1.96, 0.0, -2.079], [1.96, 3.921, -2.079], [1.96, 7.841, -2.079], [0.0, 7.841, -0.693], [0.0, 0.0, -0.693], [0.0, 3.921, -0.693], [3.921, 7.841, -0.693], [3.921, 0.0, -0.693], [3.921, 3.921, -0.693], [0.0, 9.802, 0.693], [0.0, 1.96, 0.693], [0.0, 5.881, 0.693], [3.921, 9.802, 0.693], [3.921, 1.96, 0.693], [3.921, 5.881, 0.693], [1.96, 5.881, 2.079], [1.96, 9.802, 2.079], [1.96, 1.96, 2.079], [5.881, 5.881, 2.079], [5.881, 9.802, 2.079], [5.881, 1.96, 2.079], [1.96, 7.841, 3.465], [1.96, 0.0, 3.465], [1.96, 3.921, 3.465], [5.881, 7.841, 3.465], [5.881, 0.0, 3.465], [5.881, 3.921, 3.465], [3.921, 3.921, 4.852], [3.921, 7.841, 4.852], [3.921, 0.0, 4.852], [7.841, 3.921, 4.852], [7.841, 7.841, 4.852], [7.841, 0.0, 4.852], [3.929, 5.892, 6.245], [3.949, 9.795, 6.246], [3.96, 1.953, 6.233], [7.805, 5.887, 6.244], [7.807, 9.804, 6.253], [7.817, 1.949, 6.236], [1.972, 1.921, 7.543], [1.962, 9.796, 7.569], [1.943, 5.94, 7.582], [5.889, 1.938, 7.697], [5.863, 5.886, 7.695], [5.871, 9.799, 7.722], [1.945, 3.915, 8.817], [1.997, 11.734, 8.936], [1.931, 7.893, 9.001], [5.854, 3.909, 9.102], [5.874, 7.828, 9.143], [5.897, 11.759, 9.159], [0.111, 3.928, 10.323], [3.757, 3.87, 10.342], [0.138, 11.714, 10.423], [3.837, 7.854, 10.456], [3.842, 0.015, 10.486], [0.04, 7.876, 10.515], [0.696, 5.85, 11.669], [0.41, 1.982, 11.701], [3.419, 5.816, 11.704], [3.098, 1.966, 11.724], [3.73, 9.801, 11.918], [0.296, 9.828, 11.954], [6.127, 10.863, 13.43], [7.004, 4.766, 13.808], [2.031, 9.627, 13.765], [4.487, 2.864, 13.886], [7.082, 1.812, 13.946], [4.398, 5.854, 14.025], [1.841, 6.893, 14.037], [1.697, 0.596, 14.04], [4.473, 8.474, 14.083], [5.715, 9.675, 16.054], [0.47, 8.88, 15.987], [3.119, 1.808, 16.151], [0.546, 5.7, 16.139], [0.524, 2.886, 16.107], [5.757, 0.813, 16.112], [3.174, 10.634, 16.106], [3.154, 4.681, 16.146], [5.829, 6.747, 16.177], [7.048, 1.859, 18.413], [1.803, 9.676, 18.349], [4.446, 5.744, 18.395], [7.051, 4.692, 18.359], [1.787, 0.789, 18.355], [4.412, 8.627, 18.321], [4.446, 2.858, 18.368], [7.042, 10.707, 18.316], [1.824, 6.828, 18.29], [3.131, 1.82, 20.583], [5.728, 9.631, 20.55], [0.531, 5.78, 20.557], [3.121, 4.726, 20.603], [5.734, 0.749, 20.598], [0.503, 8.627, 20.563], [0.545, 2.902, 20.609], [3.131, 10.696, 20.597], [5.766, 6.793, 20.601]]}}, {"contact_face": "(100)", "contact_strains_percent": [-4.3, -4.3], "area_angstrom2": 76.9, "formula": "Ge41Pt20Si40Sn31", "electron_barrier_eV": 0.9, "hole_barrier_eV": 0.13, "interface_energy_J_per_m2": 0.6, "rough_electron_barriers_at_the_semiconductors_upper_and_lower_faces_from_the_field_in_its_middle_eV": [0.84, 0.96], "k_mesh": [4, 4, 1], "largest_force_eV_per_angstrom": 0.066, "relaxation_settled": true, "thickest_mixed_layer_angstrom": 0.3, "contact_atoms": 51, "contact_atoms_over_3.6_angstrom_from_the_semiconductors": 31, "structure_from_the_learned_potential": {"lattice_angstrom": [[3.921, 7.841, 0.0], [-7.841, 3.921, 0.0], [1.737, -4.269, 36.992]], "species": ["Sn", "Sn", "Sn", "Sn", "Sn", "Sn", "Sn", "Pt", "Pt", "Pt", "Pt", "Ge", "Ge", "Si", "Si", "Si", "Si", "Si", "Ge", "Ge", "Ge", "Ge", "Ge", "Si", "Si", "Si", "Si", "Si", "Ge", "Ge", "Ge", "Ge", "Ge", "Si", "Si", "Si", "Si", "Si", "Ge", "Ge", "Ge", "Ge", "Ge", "Si", "Si", "Si", "Si", "Si", "Ge", "Ge", "Ge", "Ge", "Ge", "Si", "Si", "Si", "Si", "Si", "Ge", "Ge", "Ge", "Ge", "Ge", "Si", "Si", "Si", "Si", "Si", "Ge", "Ge", "Ge", "Ge", "Ge", "Si", "Si", "Si", "Si", "Si", "Ge", "Ge", "Ge", "Ge", "Ge", "Si", "Si", "Si", "Si", "Si", "Ge", "Ge", "Ge", "Pt", "Ge", "Pt", "Sn", "Pt", "Pt", "Sn", "Sn", "Sn", "Sn", "Sn", "Sn", "Sn", "Pt", "Pt", "Pt", "Pt", "Sn", "Sn", "Sn", "Sn", "Sn", "Sn", "Sn", "Sn", "Pt", "Pt", "Pt", "Pt", "Sn", "Sn", "Sn", "Sn", "Sn", "Sn", "Sn", "Sn", "Pt", "Pt", "Pt", "Pt"], "cartesian_positions_angstrom": [[0.892, 4.452, -12.559], [0.019, 7.839, -12.493], [-5.759, 5.486, -12.358], [-2.85, 6.915, -12.289], [-0.984, 0.811, -12.24], [-3.81, 9.76, -12.411], [-2.159, 3.78, -12.289], [1.78, 6.455, -11.052], [-1.719, 9.099, -10.964], [0.011, 2.692, -10.6], [-3.849, 5.171, -10.512], [-3.956, 2.744, -10.086], [0.122, 5.083, -9.813], [-5.861, 5.886, -9.285], [-1.777, 2.113, -9.07], [-2.115, 5.754, -8.983], [2.696, 5.929, -8.922], [-2.677, 9.769, -8.932], [-5.792, 7.799, -7.705], [-5.985, 3.969, -7.714], [2.02, 7.913, -7.702], [-2.009, 7.81, -7.669], [-1.965, 3.904, -7.478], [0.01, 7.846, -6.324], [-4.005, 3.91, -6.26], [-3.908, 7.817, -6.214], [-0.014, 0.032, -6.221], [0.071, 3.923, -6.249], [-3.921, 1.96, -4.852], [-3.921, 5.881, -4.852], [-3.921, 9.802, -4.852], [0.0, 1.96, -4.852], [0.0, 5.881, -4.852], [1.96, 5.881, -3.465], [-1.96, 1.96, -3.465], [-1.96, 5.881, -3.465], [-1.96, 9.802, -3.465], [-5.881, 5.881, -3.465], [1.96, 7.841, -2.079], [-1.96, 3.921, -2.079], [-1.96, 7.841, -2.079], [-5.881, 3.921, -2.079], [1.96, 3.921, -2.079], [-3.921, 7.841, -0.693], [0.0, 0.0, -0.693], [0.0, 3.921, -0.693], [0.0, 7.841, -0.693], [-3.921, 3.921, -0.693], [-3.921, 9.802, 0.693], [0.0, 1.96, 0.693], [0.0, 5.881, 0.693], [-3.921, 1.96, 0.693], [-3.921, 5.881, 0.693], [-1.96, 5.881, 2.079], [-1.96, 9.802, 2.079], [-5.881, 5.881, 2.079], [1.96, 5.881, 2.079], [-1.96, 1.96, 2.079], [-1.96, 7.841, 3.465], [-5.881, 3.921, 3.465], [1.96, 3.921, 3.465], [1.96, 7.841, 3.465], [-1.96, 3.921, 3.465], [0.0, 3.921, 4.852], [0.0, 7.841, 4.852], [-3.921, 3.921, 4.852], [-3.921, 7.841, 4.852], [0.0, 0.0, 4.852], [-0.008, 5.866, 6.235], [-3.934, 1.973, 6.244], [-3.908, 5.881, 6.237], [-3.893, 9.791, 6.272], [-0.013, 1.967, 6.242], [1.951, 5.819, 7.619], [-5.878, 5.858, 7.608], [-1.984, 2.062, 7.636], [-1.956, 5.904, 7.65], [-1.924, 9.742, 7.713], [1.845, 7.867, 8.841], [-5.799, 3.921, 9.018], [-5.835, 7.763, 9.041], [-1.93, 4.013, 9.113], [-1.935, 7.776, 9.146], [3.818, 7.794, 10.121], [0.108, 7.665, 10.496], [0.086, 4.046, 10.525], [-3.92, 7.684, 10.548], [-3.886, 4.099, 10.609], [-4.349, 9.835, 11.564], [-0.398, 1.858, 11.572], [-0.145, 9.75, 11.707], [0.866, 5.886, 11.903], [-6.1, 4.691, 12.177], [-4.006, 5.974, 12.218], [-1.543, 5.325, 12.894], [-2.301, 10.244, 13.046], [1.785, 8.809, 13.132], [1.798, 3.837, 13.658], [-3.074, 7.979, 14.319], [-1.066, 2.932, 14.642], [0.776, 6.672, 14.544], [-4.107, 11.421, 14.567], [-0.291, 9.56, 14.688], [-4.779, 4.829, 14.729], [-1.145, 7.461, 16.243], [-5.116, 9.334, 16.048], [-3.111, 3.466, 16.386], [-7.031, 5.468, 16.216], [-0.177, 9.338, 17.978], [-3.166, 8.402, 17.772], [-4.138, 11.304, 17.812], [0.812, 6.397, 17.898], [-2.114, 5.476, 17.816], [-5.117, 4.476, 17.924], [-6.063, 7.44, 17.767], [-1.13, 2.485, 17.966], [-0.158, 4.474, 19.603], [-4.111, 6.443, 19.507], [1.775, 8.319, 19.615], [-2.183, 10.34, 19.531], [0.791, 6.399, 21.452], [-2.163, 5.426, 21.204], [-3.138, 8.375, 21.158], [-6.056, 7.386, 21.25], [-1.16, 2.478, 21.27], [-0.205, 9.342, 21.246], [-5.091, 4.46, 21.208], [-4.105, 11.298, 21.251], [-7.084, 5.389, 22.924], [-3.105, 3.437, 22.903], [-4.965, 9.327, 22.883], [-1.294, 7.417, 22.854]]}, "structure_relaxed_in_r2scan": {"lattice_angstrom": [[3.921, 7.841, 0.0], [-7.841, 3.921, 0.0], [1.768, -4.271, 37.013]], "species": ["Sn", "Sn", "Sn", "Sn", "Sn", "Sn", "Sn", "Pt", "Pt", "Pt", "Pt", "Ge", "Ge", "Si", "Si", "Si", "Si", "Si", "Ge", "Ge", "Ge", "Ge", "Ge", "Si", "Si", "Si", "Si", "Si", "Ge", "Ge", "Ge", "Ge", "Ge", "Si", "Si", "Si", "Si", "Si", "Ge", "Ge", "Ge", "Ge", "Ge", "Si", "Si", "Si", "Si", "Si", "Ge", "Ge", "Ge", "Ge", "Ge", "Si", "Si", "Si", "Si", "Si", "Ge", "Ge", "Ge", "Ge", "Ge", "Si", "Si", "Si", "Si", "Si", "Ge", "Ge", "Ge", "Ge", "Ge", "Si", "Si", "Si", "Si", "Si", "Ge", "Ge", "Ge", "Ge", "Ge", "Si", "Si", "Si", "Si", "Si", "Ge", "Ge", "Ge", "Pt", "Ge", "Pt", "Sn", "Pt", "Pt", "Sn", "Sn", "Sn", "Sn", "Sn", "Sn", "Sn", "Pt", "Pt", "Pt", "Pt", "Sn", "Sn", "Sn", "Sn", "Sn", "Sn", "Sn", "Sn", "Pt", "Pt", "Pt", "Pt", "Sn", "Sn", "Sn", "Sn", "Sn", "Sn", "Sn", "Sn", "Pt", "Pt", "Pt", "Pt"], "cartesian_positions_angstrom": [[0.855, 4.487, -12.527], [0.005, 7.834, -12.461], [-5.78, 5.514, -12.341], [-2.884, 6.951, -12.254], [-0.989, 0.807, -12.258], [-3.822, 9.774, -12.41], [-2.171, 3.789, -12.314], [1.79, 6.465, -11.024], [-1.736, 9.141, -10.965], [0.035, 2.654, -10.594], [-3.858, 5.183, -10.508], [-3.96, 2.764, -10.044], [0.18, 5.048, -9.731], [-5.847, 5.881, -9.244], [-1.77, 2.097, -9.056], [-2.089, 5.737, -8.976], [2.715, 5.931, -8.901], [-2.68, 9.767, -8.915], [-5.79, 7.793, -7.694], [-5.99, 3.966, -7.702], [2.019, 7.909, -7.692], [-1.995, 7.797, -7.679], [-1.966, 3.894, -7.475], [0.009, 7.845, -6.312], [-4.004, 3.91, -6.249], [-3.896, 7.816, -6.207], [-0.016, 0.033, -6.206], [0.067, 3.915, -6.238], [-3.921, 1.96, -4.852], [-3.921, 5.881, -4.852], [-3.921, 9.802, -4.852], [0.0, 1.96, -4.852], [0.0, 5.881, -4.852], [1.96, 5.881, -3.465], [-1.96, 1.96, -3.465], [-1.96, 5.881, -3.465], [-1.96, 9.802, -3.465], [-5.881, 5.881, -3.465], [1.96, 7.841, -2.079], [-1.96, 3.921, -2.079], [-1.96, 7.841, -2.079], [-5.881, 3.921, -2.079], [1.96, 3.921, -2.079], [-3.921, 7.841, -0.693], [0.0, 0.0, -0.693], [0.0, 3.921, -0.693], [0.0, 7.841, -0.693], [-3.921, 3.921, -0.693], [-3.921, 9.802, 0.693], [0.0, 1.96, 0.693], [0.0, 5.881, 0.693], [-3.921, 1.96, 0.693], [-3.921, 5.881, 0.693], [-1.96, 5.881, 2.079], [-1.96, 9.802, 2.079], [-5.881, 5.881, 2.079], [1.96, 5.881, 2.079], [-1.96, 1.96, 2.079], [-1.96, 7.841, 3.465], [-5.881, 3.921, 3.465], [1.96, 3.921, 3.465], [1.96, 7.841, 3.465], [-1.96, 3.921, 3.465], [0.0, 3.921, 4.852], [0.0, 7.841, 4.852], [-3.921, 3.921, 4.852], [-3.921, 7.841, 4.852], [0.0, 0.0, 4.852], [-0.002, 5.869, 6.232], [-3.93, 1.971, 6.232], [-3.909, 5.884, 6.234], [-3.89, 9.792, 6.268], [-0.006, 1.969, 6.236], [1.959, 5.832, 7.615], [-5.877, 5.864, 7.602], [-1.977, 2.061, 7.612], [-1.95, 5.9, 7.631], [-1.917, 9.74, 7.689], [1.858, 7.89, 8.841], [-5.793, 3.914, 8.996], [-5.825, 7.776, 9.039], [-1.91, 4.01, 9.095], [-1.92, 7.775, 9.129], [3.842, 7.796, 10.122], [0.127, 7.667, 10.488], [0.093, 4.034, 10.51], [-3.895, 7.661, 10.519], [-3.873, 4.089, 10.561], [-4.367, 9.807, 11.527], [-0.403, 1.883, 11.594], [-0.173, 9.779, 11.688], [0.87, 5.878, 11.875], [-6.105, 4.669, 12.155], [-3.987, 5.947, 12.184], [-1.526, 5.304, 12.861], [-2.336, 10.194, 13.004], [1.752, 8.804, 13.09], [1.777, 3.84, 13.654], [-3.093, 7.922, 14.28], [-1.075, 2.912, 14.612], [0.732, 6.664, 14.522], [-4.143, 11.413, 14.521], [-0.311, 9.573, 14.649], [-4.78, 4.824, 14.716], [-1.172, 7.502, 16.238], [-5.166, 9.399, 16.097], [-3.105, 3.461, 16.373], [-7.054, 5.436, 16.212], [-0.182, 9.346, 17.979], [-3.184, 8.42, 17.769], [-4.148, 11.314, 17.844], [0.772, 6.408, 17.918], [-2.118, 5.484, 17.805], [-5.113, 4.484, 17.909], [-6.083, 7.434, 17.761], [-1.138, 2.487, 17.941], [-0.179, 4.465, 19.617], [-4.116, 6.452, 19.502], [1.771, 8.33, 19.622], [-2.178, 10.355, 19.53], [0.807, 6.396, 21.473], [-2.168, 5.442, 21.221], [-3.121, 8.379, 21.172], [-6.063, 7.387, 21.267], [-1.18, 2.488, 21.309], [-0.206, 9.352, 21.257], [-5.103, 4.47, 21.229], [-4.109, 11.298, 21.265], [-7.11, 5.407, 22.955], [-3.131, 3.463, 22.924], [-4.947, 9.305, 22.896], [-1.262, 7.424, 22.869]]}}], "notes_on_the_results": {"notes": ["at hole barriers under 0.13 eV the Fermi level is inside r²SCAN's own valence band, whose holes may hold the barrier up", "the search could add or remove atoms at the chemical potentials given, as if from a reservoir, and the interface energy includes what that gained; had the two crystals been their only source, with pure elements left over, the same cells would give 0.81 J/m², or less if those elements reacted in turn"]}, "run_times": ["structure search with the learned potential PET-MAD, 3 runs (132 to 166 atoms): 585 to 804 s each on 16 vCPUs (AMD EPYC).", "r²SCAN relaxation in our DFT code, 3 runs (132 to 166 atoms): 173 to 877 s each on 16 vCPUs (Intel Xeon).", "r²SCAN single point in our DFT code (166 atoms): 1,084 s on 16 vCPUs (Intel Xeon).", "r²SCAN single point in our DFT code, 2 runs (132 to 162 atoms): 232 s each on 16 vCPUs (AMD EPYC)."]}